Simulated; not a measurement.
{"formula": "YSc5Mg6", "space_group": "Immm", "property": "Bader charges", "method": {"name": "r²SCAN, with Bader's analysis of the density", "program": "our DFT code", "known_error": "In our tests on over 100 crystals, our DFT code's and VASP's mean charges of an element differed by 0.01 e in the median, and by about 0.3 e at most, in perchlorates, where our DFT code's match a calculation with all the electrons."}, "notes": ["Sites are numbered by element in the order of the structure's list, and are given only where an element's atoms differ by 0.05 e or more.", "A Bader charge is not an oxidation state: in a salt it's usually smaller, and in an alloy it also counts how the atoms share the space.", "Our own script averages the atoms' charges, and gives any maximum of the density on a bond between two like atoms of a non-metal or metalloid to those atoms.", "Electrons between the atoms, as in an electride, count as an atom's unless the density has a maximum there."], "values": {"mean_charges_e": {"Y": 0.97, "Sc": 0.93, "Mg": -0.94}, "charges_of_unlike_sites_e": {"Mg1": -1.0, "Mg2": -0.9}, "mean_basin_volumes_Å3": {"Y": 22.6, "Sc": 18.5, "Mg": 28.9}}, "structure": {"cell": {"a": 5.126, "b": 7.32, "c": 15.378}, "sites": [["Y", "2a", 0, 0, 0], ["Sc", "2d", 0.5, 0, 0.5], ["Sc", "4i", 0, 0, 0.3327], ["Sc", "4j", 0.5, 0, 0.1648], ["Mg", "4h", 0, 0.2382, 0.5], ["Mg", "8l", 0, 0.2559, 0.1699]], "relaxed_in": "r²SCAN", "starting_structure": "a calculated one from the Alexandria database"}, "ground_state": {"method": "r²SCAN", "program": "our DFT code", "energy_above_hull_meV_per_atom": 13, "magnetic_order": "none"}, "run_times": {"this_property": ["Our DFT code, r²SCAN single point with Bader charges (12 atoms, 320 k-points): 13 s on 16 vCPUs (AMD EPYC)."]}}